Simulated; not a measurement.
{"formula": "BaRhF5", "space_group": "C2/c", "property": "band gap under pressure", "method": {"name": "r²SCAN, from cells of slightly less and more volume with the shape and atoms relaxed, at 0 K", "program": "dft", "known_error": "In our tests of r²SCAN on nine mostly stiff crystals without moments, the gap's dE/d ln V was on average 1.0 eV from the measured one and its dE/dP 7 meV per GPa, though a soft crystal's error per GPa can be many times that."}, "caution": "Some of these results are doubtful; see the notes after them.", "structure": {"cell": {"a": 9.84, "b": 7.193, "c": 7.913, "beta": 115.03}, "sites": [["Ba", "4e", 0, 0.4513, 0.25], ["Rh", "4a", 0, 0, 0], ["F", "4e", 0, 0.0683, 0.25], ["F", "8f", 0.0209, 0.2711, 0.9716], ["F", "8f", 0.2181, 0.0331, 0.6177]], "relaxed_in": "r²SCAN", "starting_structure": "a calculated one from the Alexandria database"}, "values": {"gap_slope_with_pressure_meV_per_GPa": null, "gap_slope_with_log_volume_eV": null, "least_direct_gap_slope_with_log_volume_eV": null, "hydrostatic_bulk_modulus_GPa": null}, "ground_state": {"method": "r²SCAN", "program": "dft", "energy_above_hull_meV_per_atom": 118, "band_gap_eV": 1.04, "magnetic_order": "none"}, "notes_on_the_results": {"notes": ["Under pressure the cell's shape doesn't follow smoothly, so the numbers that follow may be far off, and don't count as results. With 2% less and more volume (steps of 0.02 in ln V), and the shape and atoms relaxed, the pressure changes by +0.69 and −1.08 GPa, which is a bulk modulus of 44.3 GPa. Each 1% of volume changes a by −0.51%, b by 0.34% and c by 0.29%, and the angles too. The r²SCAN gap changes by +39 meV when squeezed and by −45 meV when stretched, so dE/d ln V is −2.11 eV and dE/dP is 47.7 meV per GPa. The least direct gap changes by +42 meV when squeezed and by −51 meV when stretched. Those make no single slope. The squeezed side alone gives a dE/d ln V of −2.09 eV and the stretched side −2.56, and neither counts as a result.", "Its elastic constants didn't settle whether the structure is mechanically stable, and these results are for it with its symmetry kept.", "The remaining notes are on the crystal's structure and ground state.", "The crystal lies 118 meV per atom above another structure of this formula, one built by analogy with a form of BaMnF₅, in space group P2_12_12_1.", "In our tests on compounds of Rh, Ir, Pd, Pt or Au with oxygen or a halogen, so narrow a gap in r²SCAN was typically 45 to 65% narrower than HSE06's, which may itself be too wide."]}, "run_times": {"this_property": ["r²SCAN relaxation in a fixed cell, 9 runs (14 atoms, 144 k-points): from 10 s (2 steps) to 24 s (5 steps) on 16 vCPUs, summing to 2.3 min.", "r²SCAN single point with band energies, 3 runs (14 atoms, bands at 60 k-points): from 7 s to 8 s (both of those: 45 k-points) on 16 vCPUs, summing to 22 s.", "Together these used 43 vCPU-minutes."]}}